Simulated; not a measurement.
{"formula": "TiPd9In2", "space_group": "P4/mmm", "property": "electric field gradients and quadrupole couplings", "method": {"name": "r²SCAN", "program": "our DFT code", "known_error": "In our tests on 74 crystals, 83 quadrupole couplings of various elements lay typically 10% from the measured ones, and within 25% four times in five, though small ones can be far off."}, "notes": ["The gradients are for atoms at rest. Vzz is the tensor's principal value of largest size. A coupling is the size of eQVzz/h, for the isotope's tabulated quadrupole moment Q (Stone, IAEA, INDC(NDS)-0833, 2021). A site's number counts its element's sites in the structure's order.", "Spin–orbit coupling is left out, which can move the gradients at and beside In. In our tests it moved some heavy elements' by next to nothing, and Bi's in Bi₂Se₃ by over half."], "caution": "Some of these results are doubtful; see the notes after them.", "values": {"sites": {"Ti": {"Vzz_1e21_V_per_m2": -0.18, "asymmetry": 0.0, "isotope": "49Ti", "quadrupole_coupling_size_MHz": 1.06, "highest_NQR_line_MHz": 0.227}, "Pd1": {"Vzz_1e21_V_per_m2": -9.03, "asymmetry": 0.0, "isotope": "105Pd", "quadrupole_coupling_size_MHz": 144, "highest_NQR_line_MHz": 43.2}, "Pd2": {"Vzz_1e21_V_per_m2": -4.48, "asymmetry": 0.3, "isotope": "105Pd", "quadrupole_coupling_size_MHz": 71.6, "highest_NQR_line_MHz": 21.1}, "Pd3": {"Vzz_1e21_V_per_m2": -5.02, "asymmetry": 0.0, "isotope": "105Pd", "quadrupole_coupling_size_MHz": 80.2, "highest_NQR_line_MHz": 24.1}, "Pd4": {"Vzz_1e21_V_per_m2": -7.56, "asymmetry": 0.04, "isotope": "105Pd", "quadrupole_coupling_size_MHz": 121, "highest_NQR_line_MHz": 36.2}, "In": {"Vzz_1e21_V_per_m2": 1.0, "asymmetry": 0.0, "Vzz_axis": "along c", "isotope": "115In", "quadrupole_coupling_size_MHz": 18.7, "highest_NQR_line_MHz": 3.11}}}, "structure": {"cell": {"a": 3.96, "c": 11.918}, "sites": [["Ti", "1a", 0, 0, 0], ["Pd", "1c", 0.5, 0.5, 0], ["Pd", "2e", 0, 0.5, 0.5], ["Pd", "2h", 0.5, 0.5, 0.3279], ["Pd", "4i", 0, 0.5, 0.1572], ["In", "2g", 0, 0, 0.3324]], "relaxed_in": "r²SCAN", "starting_structure": "a calculated one from the Alexandria database"}, "ground_state": {"method": "r²SCAN", "program": "our DFT code", "energy_above_hull_meV_per_atom": 11, "magnetic_order": "none"}, "notes_on_the_results": {"notes": ["At In, a coarser mesh of k-points changes the gradient by 8%.", "By Löwdin's projections, In's p orbital along the axis of Vzz holds 0.69 electrons, and the two across it 0.67 each on average. These counts move charge from anions to cations, so they compare only between sites with like neighbours, and to about 0.03 electron. In our tests an imbalance of under 0.2 electron followed the gradient poorly.", "The gradient at Pd1, Pd2, Pd3 and Pd4 is what is left of large parts that cancel. In our repeats of gradients over 0.3 × 10²¹ V/m² that passed our other checks, our DFT code's and VASP's sizes differed by over a quarter at 3 of 36 sites of Pd and 12 of 55 of Pt.", "At Ti, Pd1, Pd2, Pd3 and Pd4, a coarser mesh of k-points may change the gradient by up to a quarter, or by 0.04 × 10²¹ V/m² where it is small."]}, "run_times": {"this_property": ["Our DFT code, r²SCAN single point with electric field gradients (12 atoms, 1,014 k-points): 19 s on 16 vCPUs (AMD EPYC).", "Our DFT code, r²SCAN single point with electric field gradients (12 atoms, 486 k-points): 30 s on 4 vCPUs (AMD EPYC).", "Our DFT code, r²SCAN single point (12 atoms, 486 k-points): 39 s on 4 vCPUs (AMD EPYC).", "Together these used 9.7 vCPU-minutes."]}}